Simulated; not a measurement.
{"material": "amorphous Ge₂Sb₂Se₅", "nominal_atomic_percent": {"Ge": 22.22, "Sb": 22.22, "Se": 55.56}, "how_its_cells_were_made": "A learned potential (a NEP) cooled 6 melts of about 99 atoms (starting temperature 1200 K) at 0.7 K/ps, under 0.3 GPa, and another, PET-MAD, annealed them. VASP, in r²SCAN+rVV10 without spin, then relaxed each glass's atoms and volume at 0 K. The melts were cooled under a load, which was chosen to bring six trial glasses near their measured densities. So fast a quench leaves more disorder than a real glass has, and the composition may really crystallise or unmix.", "cells": 6, "density": {"method": "The volume that VASP's r²SCAN+rVV10 gave after the learned potential's quench.", "known_error": "It was about 4% under the measured density in 32 chalcogenide glasses and films.", "g_per_cm3": 4.92}, "thermal_conductivity": {"method": "Calculated by the harmonic theory of Allen and Feldman, in r²SCAN+rVV10 without spin, by our plane-wave PAW DFT code. That relaxed each cell's atoms again at its volume, to 0.003 eV/Å, and found its force constants by perturbation theory, at 300 eV and Γ. They were interpolated to 4×4×4 wavevectors, with the long-ranged forces of the Born charges. A mode's diffusivity sums its couplings to the others by the heat flux, and we gave that sum's delta function a Gaussian's standard deviation of 0.36 to 0.38 meV, which is four spacings of the lower half of the modes. The modes have Bose–Einstein statistics, and the structure is frozen at every temperature. Anharmonicity, the long free paths of sound waves, any electrons' heat and a film's interfaces are left out.", "known_error": "It usually reads low, and it failed its check on changes. For about 35 chalcogenide glasses and films at room temperature, it gave a median of about 0.75 of the measured value, and 0.6 to 1.15 for eight in ten. Most bulk selenides read about 0.7, as did Ge₂Sb₂Te₅, the best-measured film, while one laboratory's films and two Te-rich glasses mostly read high. It followed the changes among bulk Ge–Ga–Se glasses, but among like tellurides it did worse than assuming none. Other temperatures are unchecked, and many such glasses soften or crystallise below 600 K.", "numerical_tests": "In tests on about ten chalcogenide cells, another k-point moved the value at 300 K by up to 4%, and the recommended 500 eV by about 1% at most. Leaving out the Born charges' forces lowered it by 2 to 6%. VASP's force constants, with our own sum, gave 7% more in one cell. Twice the atoms moved GeSe₂'s by −1 ± 3%.", "cautions": ["Some of these results are doubtful; see the notes after them."], "at_300_k_w_per_m_k": 0.164, "its_standard_error_over_the_cells": 0.003, "by_cell_at_300_k_w_per_m_k": {"1": 0.172, "2": 0.161, "3": 0.163, "4": 0.169, "5": 0.154, "6": 0.168}, "thermal_diffusivity_at_300_k_mm2_per_s": 0.122, "by_temperature_w_per_m_k": {"100 K": 0.148, "150 K": 0.157, "200 K": 0.161, "250 K": 0.163, "300 K": 0.164, "400 K": 0.166, "500 K": 0.166, "600 K": 0.166}, "notes_on_the_results": {"cautions": ["In cell 4, some interpolated modes away from Γ are imaginary, and are left out."]}}, "minimum_thermal_conductivity": {"method": "Cahill and Pohl's formula, for comparison, with the speeds of sound from Voigt's averages of VASP's r²SCAN+rVV10 elastic constants. For those a learned potential proposed how the ions follow a strain.", "known_error": "It reads high. For about 35 chalcogenides, the value at 300 K was a median 1.3 times the measured one, and 1.1 to 2.1 for eight in ten. Such cells' Young's moduli average about 14% under the measured ones, so the speeds are probably a little low.", "longitudinal_and_transverse_speeds_km_per_s": [2.43, 1.33], "at_300_k_w_per_m_k": 0.29, "at_high_temperature_w_per_m_k": 0.3}, "thermodynamics": {"method": "Our harmonic sums over the same r²SCAN+rVV10 modes of our DFT code, at constant volume.", "known_error": "They weren't checked against measurements. They leave out anharmonicity, expansion, the glass transition and the configurational entropy.", "heat_capacity_j_per_g_k": {"100 K": 0.207, "150 K": 0.243, "200 K": 0.26, "250 K": 0.269, "300 K": 0.274, "400 K": 0.279, "500 K": 0.282, "600 K": 0.283}, "vibrational_entropy_at_300_k_j_per_k_and_mole_of_atoms": 42.2, "zero_point_energy_mev_per_atom": 24.8}, "vibrations": {"method": "Our sums over the same harmonic r²SCAN+rVV10 modes and Allen–Feldman diffusivities of our DFT code, with the cells pooled. A participation ratio is 1 where all atoms share a mode's energy equally.", "known_error": "They weren't checked against measurements. In four cells of various glasses, VASP's wavenumbers agreed within about 5 cm⁻¹ (root mean square). So small a cell describes the lowest band poorly, and overstates a localised mode's participation ratio.", "columns": ["per cent of the modes", "their mean diffusivity in mm²/s", "per cent of the conductivity at 300 K", "their mean participation ratio at Γ", "per cent of the infrared intensity at Γ, by the Born charges of every cell"], "by_wavenumber_per_cm": {"0 to 20": [2.0, 0.545, 9.3, 0.38, 0.2], "20 to 40": [8.3, 0.312, 22.1, 0.47, 1.9], "40 to 60": [11.2, 0.219, 20.9, 0.47, 3.8], "60 to 80": [11.9, 0.163, 16.4, 0.46, 5.2], "80 to 100": [11.5, 0.122, 11.9, 0.44, 6.8], "100 to 120": [8.0, 0.086, 5.8, 0.35, 6.5], "120 to 140": [4.7, 0.051, 2.0, 0.2, 4.8], "140 to 160": [3.9, 0.029, 0.9, 0.13, 6.7], "160 to 180": [5.6, 0.049, 2.2, 0.16, 15.2], "180 to 200": [9.0, 0.055, 3.9, 0.23, 14.7], "200 to 220": [8.0, 0.04, 2.6, 0.19, 8.4], "220 to 240": [3.1, 0.018, 0.4, 0.1, 3.8], "240 to 260": [3.7, 0.017, 0.5, 0.08, 6.9], "260 to 280": [4.5, 0.019, 0.6, 0.08, 7.1], "280 to 300": [3.6, 0.015, 0.4, 0.07, 6.2], "300 to 320": [0.9, 0.007, 0.1, 0.04, 1.7], "320 to 340": [0.1, 0.005, 0.0, 0.02, 0.2]}}, "dielectric_response": {"method": "Perturbation theory in r²SCAN+rVV10 by our DFT code, on one shifted k-point, with the ions' part from the harmonic modes at Γ. One soft mode can dominate that part in a cell, so these are medians over every cell.", "known_error": "These weren't checked against measurements, and defect levels in a quenched cell's gap can inflate them. In 99 chalcogenide cells the electronic constant was a median 6% above that of a method in VASP, and the static one 9%. In cells 1, 2, 3, 4 and 5, the program warned that the k-points may be too few for this response.", "electronic_dielectric_constant": 10.3, "static_dielectric_constant": 21.8, "mean_born_charges_e": {"Ge": 2.22, "Sb": 2.45, "Se": -1.86}}, "run_times": ["melt and quench on a learned NEP in LAMMPS, and an anneal on PET-MAD-S 1.6, 6 runs (99 atoms): 890 to 933 s each on 4 vCPUs (AMD EPYC).", "r²SCAN+rVV10 relaxation, perturbation theory with a field and Allen–Feldman sums in our DFT code, 6 runs (99 atoms): 944 to 1,164 s each on 16 vCPUs (AMD EPYC)."]}